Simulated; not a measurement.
{"formula": "VNi2Al3", "space_group": "P4/mmm", "property": "optical response and colour of a metal", "method": {"name": "r²SCAN", "program": "dft", "known_error": "In our tests on 21 metals, its reflectance near 633 nm missed the measured one by 4 percentage points in the median, but by 19 to 28 in copper, TiN and AuAl₂, and in an earlier test by 38 in VN."}, "notes": ["The spectrum is that of independent particles, without local fields or spin–orbit coupling. The free electrons' damping isn't calculated, but taken as 0.1 eV. The transitions between bands are smeared by 0.1 eV, and their lifetimes, which would smooth peaks and dips, are left out.", "A reflectance is a flat surface's at normal incidence, and the colour is that of its mirror reflection in daylight. They and ε are means over polarisations. The film is free-standing and has that mean ε, and the sunlight is AM1.5G. The sphere is far smaller than the wavelength, and a value for a range is a mean over photon energy.", "These are the figures of the magnetic order that is given, and can change much with that order. The plasma energy and colour can be far off if the moments are false.", "The lowest plasmon is taken as the first energy at which ε₁ rises through zero with an ε₂ under 2, or under 5 if that zero is sharp. The strongest peak of energy loss can lie far higher. Over 8 eV ε₁ often grazes zero, so the plasmon can be many eV wide, and another zero could have counted. Its energy hasn't been tested against measurement."], "caution": "The crystal's structure or ground state is in some doubt; see the notes after the results.", "structure": {"cell": {"a": 2.797, "c": 9.739}, "sites": [["V", "1a", 0, 0, 0], ["Ni", "2g", 0, 0, 0.3482], ["Al", "1d", 0.5, 0.5, 0.5], ["Al", "2h", 0.5, 0.5, 0.1973]], "relaxed_in": "r²SCAN", "starting_structure": "a calculated one from the Alexandria database"}, "values": {"unscreened_plasma_energy_of_free_electrons_eV": 3.64, "least_unscreened_plasma_energy_over_polarisations_eV": 2.78, "polarisation_of_plasmon_and_onset": "across c", "lowest_plasmon_eV": 18.27, "interband_onset_eV": null, "reflectance_percent": {"450 nm": 50, "550 nm": 54, "633 nm": 57, "650 nm": 58}, "permittivity_at_633_nm": {"ε1": -3.3, "ε2": 20}, "interband_ε2": {"0.5 eV": 27, "0.75 eV": 34, "1 eV": 43, "1.25 eV": 37, "1.5 eV": 35, "2 eV": 20, "3 eV": 14, "5 eV": 10}, "plasmonic_quality_−ε1/ε2_at_633_nm": 0.16, "colour_CIELAB": {"L*": 79, "a*": -1, "b*": 4, "C*": 4}, "sunlight_absorbed_by_an_opaque_piece_percent": 42, "daylight_through_a_10_nm_film_percent": 23, "width_of_hyperbolic_range_eV": 0.0, "absorption_of_a_small_sphere_in_water_um2_per_um3": {"400 to 700 nm": 16, "700 to 1350 nm": 4.2}, "mean_interband_ε2_from_800_to_2500_nm": 36}, "ground_state": {"method": "r²SCAN", "program": "dft", "energy_above_hull_meV_per_atom": 22, "magnetic_order": "antiferromagnetic"}, "notes_on_the_results": {"notes": ["The free electrons' plasma energy is 3.64 eV (4.0 across c and 2.8 along c). The plasmon is given for light polarised across c, where the crystal conducts best. That polarisation's ε₁ first rises through zero at 0.67 eV, but with an ε₂ of 29 that is too damped to count as a plasmon. The lowest zero that is sharp, or has little loss, is the plasmon at 18.27 eV.", "Up to 8 eV, the mean ε₂ of the transitions between bands has local peaks of 44 at 1.0 eV and 11 at 4.5 eV. For light polarised across c, the ε₂ of the transitions between bands is already over 1 at 0.3 eV, the lowest energy that is looked at, so no onset is given. A clear window, in which it stays under 1 just above the plasmon, is looked for only where the plasmon lies under 5 eV.", "At 633 nm, depending on the polarisation, it reflects 54% across c and 63% along c, a contrast of 9 points.", "Between 0.5 and 5 eV, a small sphere of it in water absorbs with its most prominent peak at 3.68 eV, where its cross-section for each volume is 44 μm² per μm³ and ε is −0.26 + 7.1i for the polarisation that absorbs most. The sphere's plasmon needs ε₁ near −3.5 and a small ε₂.", "From 3.71 eV to 4.24 eV, ε₁ is negative for one polarisation and positive for another, and that is the widest of several such stretches. But to count as hyperbolic it has to be larger in size than ε₂ in both, and no such range is 0.05 eV wide. Within that stretch it comes nearest at 3.80 eV, where ε is 1.3 + 6.9i across c and −1.5 + 8.6i along c.", "The remaining notes are on the crystal's structure and ground state.", "Only some starts reach its moments, and DFT often gives such a metal moments that the real one lacks, so this one's may not be real."]}, "run_times": {"this_property": ["r²SCAN single point with independent-particle optics (12 atoms, 588 k-points, 147-point k-mesh for the optics, 139 bands, k·p interpolation between the k-points, spin-polarised): 49 s on 16 vCPUs (AMD EPYC)."]}}